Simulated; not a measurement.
{"formula": "Fr3Co2F7", "space_group": "I4/mmm", "property": "magnetic ground state among collinear orders", "method": {"name": "r²SCAN+U (U = 2.3 eV on Co)", "program": "dft", "known_error": "On oxides and halides with a U in our tests, it told rightly whether a magnet has a net moment or is an antiferromagnet in 158 of 184, missed measured ordered moments by 0.3 μB on average, and gave an order to 10 of 11 that really have none."}, "notes": ["The moments are spins alone, and a site's is that within a sphere whose radius is about 0.4 of its atom's shortest bond.", "A label such as F2 counts that element's sites, in the structure's order.", "The values with spin–orbit coupling rest on a further run, with no atom moved and the spins started along c. All the others leave it out.", "Nearly all the compounds of Fr from which the hull is built are copies of like elements' compounds, so a missing competing phase is likelier than usual.", "In our tests on five chlorides and bromides, the gap in r²SCAN with a U was up to 1.5 eV too narrow. We have tested no fluoride, whose gap may be several eV too narrow."], "caution": "Some of these results are doubtful; see the notes after them.", "structure": {"cell": {"a": 4.297, "c": 23.667}, "sites": [["Fr", "2a", 0, 0, 0], ["Fr", "4e", 0, 0, 0.1854], ["Co", "4e", 0, 0, 0.4107], ["F", "2b", 0, 0, 0.5], ["F", "4e", 0, 0, 0.3266], ["F", "8g", 0, 0.5, 0.0918]], "relaxed_in": "r²SCAN+U (U = 2.3 eV on Co)", "starting_structure": "a guess, made by putting other elements into another crystal's structure, with its cell estimated from like compounds, by learned potentials and a fit to DFT's volumes"}, "values": {"magnetic_order": "antiferromagnetic", "kind_of_order_is_decided_in_this_method": true, "net_moment_μB_per_formula_unit": 0.0, "site_moments_μB": {"Co": [2.62, -2.62], "F2": [0.04, -0.04]}, "with_spin_orbit": {"sizes_of_spin_moments_μB": {"Co": 2.61}}, "without_it_on_the_same_k_points": {"sizes_of_spin_moments_μB": {"Co": 2.62}}, "list_of_orders": [{"order": "the ground state's order (spins opposed in all of the Co–Co pairs at 4.23 Å, all at 4.30 Å and half at 8.19 Å)", "energy_meV_per_magnetic_atom": -25}, {"order": "spins opposed in none of the Co–Co pairs at 4.23 Å, all at 4.30 Å and half at 8.19 Å", "energy_meV_per_magnetic_atom": -22}, {"order": "spins opposed in all of the Co–Co pairs at 4.23 Å, half at 4.30 Å and none at 8.19 Å", "energy_meV_per_magnetic_atom": -14.9}, {"order": "spins opposed in all of the Co–Co pairs at 4.23 Å, half at 4.30 Å and all at 8.19 Å", "energy_meV_per_magnetic_atom": -14.8}, {"order": "parallel spins", "energy_meV_per_magnetic_atom": 0}]}, "ground_state": {"method": "r²SCAN+U", "program": "dft", "energy_above_hull_meV_per_atom": 33}, "notes_on_the_results": {"notes": ["By their coarse meshes of k-points, the list's energies can be several meV off.", "Spins are opposed in all of the Co–Co pairs at 4.23 Å and in all at 4.30 Å. The pairs that F bridges at over 140° are Co–F–Co at 4.23 Å (180°) and 4.30 Å (177°), all opposed.", "This is the lowest state found from 13 collinear starts. The list's distances and energies, per Co, are from rougher runs with fewer k-points, on the structure relaxed from parallel spins. With the two compared states relaxed and with the full k-points, this state lies 25 meV per Co below parallel spins. The list leaves out further states, from −14.8 up.", "The electrons with a U may settle in several states, and this is the lowest that a search found in this cell. The orbitals with a U have less symmetry than the starting structure, and the atoms were free to follow. A run that starts from free atoms' orbitals, with high parallel spins, ends instead in a metal. Before DFT's relaxation, which may have begun from a structure that a learned potential had relaxed, that lies 197 meV per atom above the lowest state that a search of the orbitals finds."]}}